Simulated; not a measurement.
{"formula": "Sr2CuO4", "space_group": "I4/mmm", "property": "orbital make-up of the electronic states", "method": {"name": "r²SCAN, with Löwdin's projections of the states", "program": "our DFT code", "known_error": "In our tests on 61 crystals, our DFT code and VASP agreed within 0.05 eV on a centre and 1 point on a share nine times in ten, but another choice of orbitals often changes a share by 10 to 60% of itself, and typically moves a centre by 0.1 eV, or by 0.3 for an early metal's d and 0.7 for a metal's p."}, "notes": ["Our DFT code projects the states on free atoms' orbitals, made orthogonal by Löwdin's method, and our own script averages over energy, so counts and shares are approximate.", "A shell's centre is the mean energy of the middle 80% of its filled states, over all its element's atoms, and its marks are the means around their 10% and 90% points. Its count includes its share of the bonds, so a formally empty shell has one too.", "What a shell has below the lowest energy that is counted, as in the 2s bands of N, O and F, is left out, so its count can be short.", "Energies are from the Fermi level, and states are counted down to −12 eV. A shell may have gaps between its marks, so its centre is a mean and needn't be a level. Weight in a distant band can pull a mark far out, and the centre too.", "Densities of states are of both spins, and are converged to about 5%, except beside narrow peaks and in dips. Those at the Fermi level are averaged over about 0.1 eV, so beside a steep edge they take in its tail.", "The rest of the states lies in shells that aren't named, such as most elements' outer s, or in no orbital, as between the atoms. Most metals' empty p shells aren't projected on, so their neighbours' counts and shares take in part of that weight.", "The empty d shell of Sr is projected on for the shares, and not for the counts.", "The d shell of Sr is wide enough to take in part of the neighbours' states, so its weight at the Fermi level can be too high."], "caution": "The crystal's structure or ground state is in some doubt; see the notes after the results.", "values": {"filled_shells": {"Cu 3d": {"electrons_per_atom": 8.8, "centre_eV": -3.85, "lower_mark_eV": -5.2, "upper_mark_eV": -1.2}, "O 2p": {"electrons_per_atom": 5.1, "centre_eV": -1.83, "lower_mark_eV": -4.8, "upper_mark_eV": -0.4}}, "states_at_the_fermi_level_per_eV_per_atom": 0.18, "mean_states_per_eV_per_atom_in_ranges_from_the_fermi_level": {"−1.5 to 0 eV": 1.31, "−0.3 to 0 eV": 0.73, "0 to 0.3 eV": 0.16, "0 to 1.5 eV": 0.2}, "shares_at_the_fermi_level_percent": {"O 2p": 74, "Cu 3d": 20, "Sr 4d": 2, "the rest": 4}, "states_at_the_fermi_level_per_eV_per_atom_of_its_element": {"Sr 4d": 0.011, "Cu 3d": 0.25, "O 2p": 0.23}}, "structure": {"cell": {"a": 3.847, "c": 12.261}, "sites": [["Sr", "4e", 0, 0, 0.3592], ["Cu", "2a", 0, 0, 0], ["O", "4c", 0, 0.5, 0], ["O", "4e", 0, 0, 0.156]], "relaxed_in": "r²SCAN", "starting_structure": "a calculated one from the Materials Project"}, "ground_state": {"method": "r²SCAN", "program": "our DFT code", "energy_above_hull_meV_per_atom": 33, "magnetic_order": "none"}, "notes_on_the_results": {"notes": ["Within 1.5 eV of the Fermi level the density of states, per eV and atom and averaged over about 0.1 eV, is highest (2.22) at −1.35 eV. It stays above half of that from −1.63 to −0.93 eV. Within 1.5 eV of the Fermi level it is lowest (0.15) at +0.35 eV.", "The remaining notes are on the crystal's structure and ground state.", "By the formula's charges, there are holes on its Cu or its anions, which r²SCAN may spread too far. So the real crystal may have moments or a gap, as most other salts with such holes do in our calculations."]}, "run_times": {"this_property": ["Our DFT code, r²SCAN single point with density of states, 2 runs (7 atoms, 10×10×10 k-mesh, 18×18×18 k-mesh for the density of states): 9 to 12 s each on 16 vCPUs (AMD EPYC).", "Of these, the runs added for the analysis of the shells (methods run: r²SCAN) used 3.2 vCPU-minutes.", "Of these, the runs added for the analysis of the Fermi level (methods run: r²SCAN) used 2.4 vCPU-minutes.", "A calculation may also rest on runs that weren't added for it."]}}